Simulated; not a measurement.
{"formula": "K4SnSb2F14", "space_group": "P-1", "property": "Bader charges", "method": {"name": "r²SCAN, with Bader's analysis of the density", "program": "our DFT code", "known_error": "In our tests on over 100 crystals, our DFT code's and VASP's mean charges of an element differed by 0.01 e in the median, and by about 0.3 e at most, in perchlorates, where our DFT code's match a calculation with all the electrons."}, "notes": ["A Bader charge is not an oxidation state: in a salt it's usually smaller, and in an alloy it also counts how the atoms share the space.", "Our own script averages the atoms' charges, and gives any maximum of the density on a bond between two like atoms of a non-metal or metalloid to those atoms.", "The values leave out spin–orbit coupling.", "The remaining notes are on the crystal's structure and ground state.", "The gap of a halide in r²SCAN is typically 25 to 35% too narrow, by our tests."], "values": {"mean_charges_e": {"K": 0.91, "Sn": 2.82, "Sb": 2.22, "F": -0.78}, "mean_basin_volumes_Å3": {"K": 19.0, "Sn": 9.3, "Sb": 19.8, "F": 15.4}}, "structure": {"cell": {"a": 6.728, "b": 7.431, "c": 7.586, "alpha": 92.57, "beta": 91.72, "gamma": 115.79}, "sites": [["K", "2i", 0.1481, 0.2665, 0.5855], ["K", "2i", 0.2844, 0.5519, 0.1434], ["Sn", "1a", 0, 0, 0], ["Sb", "2i", 0.3965, 0.8136, 0.6892], ["F", "2i", 0.061, 0.7697, 0.0546], ["F", "2i", 0.0803, 0.623, 0.6716], ["F", "2i", 0.1481, 0.1381, 0.2293], ["F", "2i", 0.2772, 0.9377, 0.4948], ["F", "2i", 0.2803, 0.1272, 0.8801], ["F", "2i", 0.4027, 0.5719, 0.8134], ["F", "2i", 0.4304, 0.662, 0.484]], "relaxed_in": "r²SCAN", "starting_structure": "a measured one from the Crystallography Open Database"}, "ground_state": {"method": "r²SCAN", "program": "our DFT code", "energy_above_hull_meV_per_atom": 0, "magnetic_order": "none"}, "run_times": {"this_property": ["Our DFT code, r²SCAN single point with Bader charges (21 atoms, 120 k-points): 18 s on 16 vCPUs (AMD EPYC)."]}}